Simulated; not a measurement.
{"formula": "CoAl4B2O10", "space_group": "P2_1/c", "property": "surface energy and band edges", "of": {"face": "(1 0 -1)", "termination": "O, with Al at 0.16 Å beneath it as cut"}, "method": {"name": "r²SCAN+U (U = 2.3 eV on Co) on a slab", "program": "dft"}, "notes": ["The cut breaks 23.0 Al–O (1.89 to 2.04 Å) bonds per nm², for the two new faces together.", "In the slab, the orbitals that have a U started from the crystal's own filling. The free atoms were slightly shaken. The outer ions' other fillings weren't searched, and one may lie lower.", "The slab is bare and stoichiometric. A learned potential (PET-OMat) chose its cut and starting positions, from which r²SCAN+U relaxed it.", "The remaining notes are on the crystal's structure and ground state.", "The measured crystal that matches it was made under high pressure, and may be only metastable at normal pressure.", "In our tests on oxides, the gap in r²SCAN with a U missed measured ones by 0.5 eV on average, and was about as often too wide as too narrow.", "r²SCAN+U can choose the wrong magnetic order, or give one to a crystal that really has none."], "caution": "Some of these results are doubtful; see the notes after them.", "structure": {"cell": {"a": 7.196, "b": 4.361, "c": 9.524, "beta": 108.32}, "sites": [["Co", "2a", 0, 0, 0], ["Al", "4e", 0.2036, 0.0206, 0.3319], ["Al", "4e", 0.425, 0.0048, 0.1087], ["B", "4e", 0.2093, 0.5706, 0.1492], ["O", "4e", 0.0412, 0.7078, 0.1852], ["O", "4e", 0.2127, 0.6985, 0.0046], ["O", "4e", 0.2192, 0.241, 0.156], ["O", "4e", 0.3799, 0.7424, 0.2575], ["O", "4e", 0.3869, 0.215, 0.9386]], "relaxed_in": "r²SCAN+U (U = 2.3 eV on Co)", "starting_structure": "a measured one from the Crystallography Open Database", "slab": {"atoms": 68, "thickness_A": 13.1, "surface_cell": {"a": 4.36, "b": 9.97, "gamma": 90.0}}}, "values": {"surface_energy_J_per_m2": null, "ionisation_energy_eV": null, "electron_affinity_eV": null}, "ground_state": {"method": "r²SCAN+U", "program": "dft", "energy_above_hull_meV_per_atom": 14, "magnetic_order": "ferromagnetic", "kind_of_order_is_decided_in_this_method": false}, "notes_on_the_results": {"notes": ["The slab, or the cell that it's set against, may not have kept the crystal's state of spins and orbitals. So its figures are unreliable, and none is given as a value.", "The remaining notes are on the crystal's structure and ground state.", "The magnetic order is undecided, since the lowest states are too close to rank with confidence.", "The gap depends on the order: in r²SCAN+U and on the same k-points, another state, with opposed spins and no net moment, has a gap that is 0.09 eV wider."], "on_the_method": {"known_error": "None applies, since it gives no value."}}, "run_times": {"this_property": ["The learned potential PET-OMat, first guess at the structure, which DFT may not use (34 atoms): 12 s on 4 vCPUs (Intel Xeon).", "The learned potential PET-OMat, screening and relaxations of candidate slabs, 4 runs: from 91 s (at most 96 atoms, 1 face) to 22 min (at most 200 atoms, 11 faces) on 16 vCPUs (AMD EPYC), summing to 29 min.", "r²SCAN+U relaxation in a fixed cell, 8 runs (spin-polarised): from 61 s (34 atoms, 45 k-points, 5 steps) to 3.9 min (68 atoms, 8 k-points, cell with vacuum, 9 steps) on 16 vCPUs (AMD EPYC), summing to 16 min.", "r²SCAN+U single point, 13 runs (spin-polarised): from 10 s (34 atoms, 45 k-points) to 12 min (102 atoms, 78 k-points, cell with vacuum) on 16 vCPUs (AMD EPYC), summing to 25 min.", "r²SCAN+U single point with band energies, 3 runs (spin-polarised): from 13 s (34 atoms, 45 k-points, bands at 1 k-point) to 4.3 min (102 atoms, 15 k-points, bands at 35 k-points, cell with vacuum) on 16 vCPUs (AMD EPYC), summing to 8.0 min.", "r²SCAN+U single point with band energies (34 atoms, 18 k-points, bands at 1 k-point, spin-polarised): 16 s on 4 vCPUs (AMD EPYC).", "HSE06 single point with band energies (34 atoms, 18 k-points, bands at 4 k-points, spin-polarised): 52 s on 16 vCPUs (AMD EPYC).", "HSE06 single point, 2 runs (68 atoms, 6 k-points, spin-polarised, cell with vacuum): 57 to 90 min each on 16 vCPUs (AMD EPYC).", "Together these used 60 vCPU-hours.", "These runs were for 4 cuts of its faces together."]}}